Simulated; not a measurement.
{"formula": "Cs2LiCu3F12", "space_group": "R-3m", "property": "effective masses", "method": {"name": "r²SCAN without spin–orbit coupling or phonons, as the bare bands' conductivity masses, averaged over each edge's carriers at 300 K", "program": "The DFT code and BoltzTraP2 26.3.1"}, "notes": ["A carrier's mass is the harmonic mean over directions.", "The distance to the next band is the least at one k-point, among the states within 0.1 eV of the edge.", "The masses are averaged over magnetic domains.", "The moments are held in their order, which a real crystal may have lost at 300 K. Another order, even of nearly the same energy, can halve or double a heavy mass.", "Values are capped at 50 mₑ. A heavier mass is only rough, and the interpolation's noise can make it far too light.", "The remaining notes are on the crystal's structure and ground state.", "r²SCAN can choose the wrong magnetic order, or give one to a crystal that really has none."], "caution": "Some of these results are doubtful; see the notes after them.", "structure": {"cell": {"a": 7.146, "c": 17.593}, "sites": [["Cs", "6c", 0, 0, 0.3715], ["Li", "3a", 0, 0, 0], ["Cu", "9d", 0.5, 0, 0.5], ["F", "18h", 0.1288, 0.8712, 0.1858], ["F", "18h", 0.1361, 0.8639, 0.9359]], "relaxed_in": "r²SCAN", "starting_structure": "a calculated one from the Alexandria database"}, "values": {"electron_mass_mₑ": 16, "electron_masses_by_direction_mₑ": {"in the ab plane": 11, "along c": "over 50"}, "electron_density_of_states_mass_mₑ": 13, "effective_density_of_conduction_states_at_300_K_per_cm3": 1.2e+21, "distance_to_the_next_conduction_band_of_its_spin_eV": 0.06, "hole_mass_mₑ": 16, "hole_masses_by_direction_mₑ": {"in the ab plane": 17, "along c": 16}, "hole_density_of_states_mass_mₑ": 11, "effective_density_of_valence_states_at_300_K_per_cm3": 8.6e+20, "distance_to_the_next_valence_band_of_its_spin_eV": 0.01}, "ground_state": {"method": "r²SCAN", "program": "dft", "energy_above_hull_meV_per_atom": 0, "magnetic_order": "antiferromagnetic"}, "notes_on_the_results": {"notes": ["Electrons: 10.8 mₑ in the ab plane and 420 along c, with a harmonic mean of 16.0. Their density-of-states mass, with all bands and valleys, is 13.2 mₑ. At the edge's own wavevector, the next band of its spin lies 0.42 eV higher. Among the states within 0.1 eV of the edge, that vertical distance falls to about 0.06 eV.", "The gap of these bands, 0.97 eV, is well under HSE06's, 2.98, but HSE06 can overstate the gaps of such compounds, so either may be the nearer.", "The magnetic cell is twice as large as the crystal's primitive cell. That folds the bands, so the next band can be the same one, brought from another wavevector.", "The remaining notes are on the crystal's structure and ground state.", "In rougher runs, whose k-points may differ, another magnetic order lies only 0.8 meV per Cu above the one that is given, and has a gap in r²SCAN that is about 0.4 eV narrower.", "A non-collinear magnetic order, of which none was calculated, is likely to be lower.", "In its magnetic order, a distortion shifts atoms by up to 0.05 Å, which is averaged out in the structure that is given.", "Without a U, the gap in r²SCAN of a compound with moments on an open d shell can be several times too narrow."], "on_the_method": {"known_error": "We have no test on magnets or on bands as narrow as its electrons' and holes', whose masses depend strongly on the functional, and whose real carriers often hop as small polarons."}}, "run_times": {"this_property": ["r²SCAN single point with band energies, 7 runs (36 atoms, 108 k-points, spin-polarised): from 58 s (bands at 7 k-points) to 4.7 min (bands at 221 k-points) on 16 vCPUs, summing to 21 min.", "BoltzTraP2, band interpolation and Boltzmann transport (36 atoms, 20 bands, 220 irreducible k-points): 6 s on 4 vCPUs (AMD EPYC).", "Together these used 5.5 vCPU-hours."]}}